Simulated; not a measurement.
{"film": "amorphous In–Zn oxide (In:Zn = 2:1)", "defect": "one added H", "method": "Plane-wave PAW DFT in VASP 6.6.1, with the potentials In_d, Ga_d_GW, Zn, O and H, at 450 eV, in a periodic amorphous cell of about 72 metal atoms, made self-consistent at the one k-point (¼, ¼, ¼). Each run begins with a rough one in PBEsol, which in a charged cell gives a BRMIX warning, as it starts from neutral atoms. Every run is a single point at a structure that r²SCAN relaxed in our DFT code, in a cell that a learned potential had quenched. A defect's structure is a minimum from a search about one site. It needn't be the lowest there, nor its charge the stable one. The cell has one defect for about 100 O, and a uniform background cancels any charge. Its O are matched to the perfect film's by the least movement, which also names any vacant site, and a distance from the defect is from the nearest of that site and its H. r²SCAN and LAK are meta-GGAs, and HSE06 is a screened hybrid. A shift is a core electron's binding energy, as XPS sees it, less its element's mean in the perfect cell. An initial-state shift has no hole, and is that of the depth of r²SCAN's 1s level, for the metals too. A shift with the hole comes from the cost in total energy of taking an electron from one atom's O 1s, In 3d, Ga 2p or Zn 2p shell and out of the cell, while the valence electrons relax, without spin, and the atoms and the other core electrons are held. That cost less the 1s level's depth is set against its mean over eight O, or two atoms of that metal, drawn at random from the perfect cell, and the difference is added to the initial-state shift. A defect's cell is aligned with the perfect one on the levels of the half of the atoms that lie furthest from the defect. The atoms described are any hydroxyl's O, the nearest metal to any H on metal and, where electrons are trapped, the nearby metal or pair of metals whose spheres gain most s electrons in r²SCAN. Beside an H, those must also match the metals that hold the electrons in our DFT code. If that leaves no O or no metal, the most changed one is added, which is that within 4 Å whose 1s level the defect moves most, up or down. In, Ga and Zn count as bonded to O within 2.65, 2.35 and 2.5 Å, and to H within 2.45, 2.2 and 2.25, and H to O within 1.3.", "film's_making": "The film is modelled by 8 cubic, periodic and stoichiometric cells of 168 atoms, with no surface and no hydrogen of their own. A learned potential cooled each from a melt, at 30 K/ps from 1,900 to 700 K, at no pressure. Most compositions were cooled more slowly, but those like this one then tend to crystallise. r²SCAN relaxed the cells to zero pressure, though a cube keeps a shear stress of about 1 GPa, and aged them: it put a vacancy (neutral, and +2) or a proton at each O, or a hydride beside each metal atom, relaxed, undid that and relaxed again, and kept any form that was over 0.04 eV lower with no O–O or metal–metal bond. A wider search can still find lower ones. A sputtered or ALD film isn't made so, and its structure may differ.", "known_errors": "An initial-state shift can have the wrong sign beside a defect: in our first 450 or so defects, r²SCAN's hole added 0.4 to 1.0 eV at a hydroxyl, and took 0.3 to 1.0 eV from a metal with trapped electrons, 0.2 ± 0.1 from a hydride's metal and 0.1 ± 0.2 from an O beside a vacancy. Beside a charged defect that was alone, with no free carriers, the shifts would be roughly 0.2 eV higher for each positive charge and lower for each negative one, which can be 100% of them, and that isn't added. The few drawn atoms leave the zero of the shifts with a hole unsure by about 0.04 eV, or 8% of a shift of 0.5 eV. In five defects' cells, a cutoff of 600 eV or four k-points moved r²SCAN's shifts by at most 0.01 eV, or 2% of their mean size. Between gases, such shifts were within about 5% of those of PySCF with all electrons, though each metal had only two or three gases. No larger cell was tried, and no second code has repeated a film.", "lab_check": "Against hydroxyls' measured O 1s shifts in eight crystalline hydroxides and oxyhydroxides, r²SCAN's were 14% (0.16 eV) off on average, mostly too small, which passes our bar of 25%. LAK's and HSE06's were 12% off. In amorphous InGaZnO₄, ZnGa₂O₄ and ZnAl₂O₄, seven separations of O 1s from a metal's line, less the same in that metal's own oxide, were 92% (0.23 eV) off in r²SCAN, which misses that bar, though the sources themselves scatter by 0.1 to 0.3 eV. The shifts of metal–metal bonds in GaSe and InSe had the right sign and were 33% too small, but are too few for a test. No shift at a vacancy or a hydride was checked.", "series": "XPS shifts: added H atoms in amorphous In–Zn oxide (In:Zn = 2:1)", "cell": {"name": "cell 6, site 112", "atoms_with_no_defect": "In48 Zn24 O96", "side_Å": 13.01, "film's_density_g/cm³": 6.48}, "charge": "−1", "hydrogen_is": "H on metal", "atoms_within_4_Å_of_the_defect_or_described_below,_by_their_numbers_in_this_cell,_xyz_in_Å": "H 168: 0.00 0.00 0.00; Zn 65: 1.38 0.47 -0.93; In 31: -0.05 1.49 1.49; In 44: -1.89 0.35 -1.15; O 135: -1.19 2.18 -0.36; O 86: -0.67 -2.51 0.25; O 112: -0.67 -0.23 2.58; O 83: 1.98 1.78 0.42; O 130: -0.91 -0.99 -2.39; O 116: 2.09 -1.25 -1.52; In 5: -1.88 -1.58 1.67; O 106: 0.90 1.72 -2.26; In 23: 0.39 -2.51 -1.63; O 155: -3.07 -0.32 0.48; O 145: 1.67 0.95 3.03; O 104: -2.06 2.14 2.12; Zn 57: -0.19 3.35 -1.53; O 124: 3.22 -0.98 1.63; Zn 50: 0.51 -3.63 1.38; In 26: 0.90 -0.91 3.74", "about_this_form": ["This form came from a search for H on metal, which usually isn't the lowest at this charge: in r²SCAN a hydroxyl beside a metal–metal bond is often lower."], "atoms": [{"line": "O 1s of atom 83", "is": "the most changed O within 4 Å", "neighbours_(and_how_many_O_each_metal_has)": "Zn at 1.97 Å (3 O), In at 2.15 Å (6 O), In at 2.15 Å (6 O), In at 2.31 Å (6 O)", "from_the_defect_Å": 2.7, "in_the_perfect_film": "Zn at 1.95 Å (4 O), In at 2.18 Å (6 O), In at 2.21 Å (6 O), In at 2.26 Å (6 O)", "moved_from_there_Å": 0.05, "initial-state_shift_in_r²SCAN_eV": -0.09, "of_which_the_change_from_the_perfect_film_eV": -0.35, "shift_with_the_hole_eV": {"r²SCAN": -0.11, "LAK": -0.12, "HSE06": -0.13}}, {"line": "Zn 2p of atom 65", "is": "the nearest metal to an H on metal", "neighbours": "O at 1.89, 1.96 and 1.97 Å; H at 1.73 Å; nearest metal In at 2.98 Å", "from_the_defect_Å": 1.73, "in_the_perfect_film": "O at 1.89, 1.95, 1.98 and 2.16 Å; nearest metal In at 2.96 Å", "moved_from_there_Å": 0.89, "initial-state_shift_in_r²SCAN_eV": 0.23, "of_which_the_change_from_the_perfect_film_eV": 0.14, "shift_with_the_hole_eV": {"r²SCAN": 0.0, "LAK": -0.07, "HSE06": -0.02}}], "other_atoms_within_4_Å": {"columns": "the atom (and its neighbours), its distance from the defect in Å, its initial-state shift in r²SCAN, and the change in that from the perfect film, in eV", "rows": ["In 31 (6 O and 1 H, was 6 O) 2.11 0.19 0.09", "In 44 (4 O and 1 H, was 4 O) 2.24 0.14 -0.04", "O 135 (In3Zn) 2.51 0.07 -0.24", "O 86 (In3Zn) 2.61 -0.03 0.01", "O 112 (In3) 2.67 -0.31 -0.14", "O 130 (In2Zn) 2.75 -0.30 -0.13", "O 116 (In3Zn) 2.87 0.48 -0.01", "In 5 (5 O) 2.97 -0.14 0.02", "O 106 (InZn3) 2.98 -0.48 0.06", "In 23 (5 O) 3.02 0.27 -0.03", "O 155 (In2Zn2) 3.12 0.31 -0.07", "O 145 (In4) 3.59 -0.23 -0.04", "O 104 (In2Zn2) 3.66 -0.25 -0.10", "Zn 57 (5 O) 3.69 -0.26 0.01", "O 124 (In2Zn) 3.74 -0.48 -0.04", "Zn 50 (4 O) 3.92 -0.05 0.00", "In 26 (5 O) 3.95 -0.07 -0.04"]}, "initial-state_shifts_in_r²SCAN_of_the_cell's_96_O": {"mean_change_from_the_perfect_film_of_the_11_within_4_Å_eV": -0.1, "greatest_eV": {"here": 0.65, "at_the_same_sites_in_the_perfect_film": 0.66}, "number_over_+0.8_eV": {"here": 0, "at_the_same_sites_in_the_perfect_film": 0}}, "rough_addition_to_the_shifts_beside_the_defect_if_it_were_alone,_with_no_background_or_free_carriers,_as_a_point_charge_in_the_film's_calculated_static_permittivity_eV": -0.18, "mean_seconds_for_one_hole_on_16_vCPUs,_with_the_last_two_starting_from_r²SCAN's_orbitals": {"the start in PBEsol": 268, "r²SCAN": 456, "LAK": 540, "HSE06": 2304}, "run_times": ["r²SCAN ground state, with core levels and field gradients, in VASP, 2 runs (168 to 169 atoms): 589 to 605 s each on 16 vCPUs (Intel Xeon).", "single points with a core hole in r²SCAN, then LAK, then HSE06, in VASP, 2 runs (169 atoms): 3,312 to 3,828 s each on 16 vCPUs (AMD EPYC, Intel Xeon).", "LAK ground state, with core levels and field gradients, in VASP (169 atoms): 839 s on 16 vCPUs (AMD EPYC).", "HSE06 ground state, with core levels and field gradients, in VASP (169 atoms): 3,187 s on 16 vCPUs (AMD EPYC)."]}